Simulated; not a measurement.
{"formula": "PbCdGeO5", "space_group": "C2/c", "property": "effective masses", "method": {"name": "r²SCAN without spin–orbit coupling or phonons, as the bare bands' conductivity masses, averaged over each edge's carriers at 300 K", "program": "The DFT code and BoltzTraP2 26.3.1"}, "notes": ["A carrier's mass is the harmonic mean over directions.", "The distance to the next band is the least at one k-point, among the states within 0.1 eV of the edge.", "Coordinates of k are in the reciprocal axes of the conventional cell.", "The remaining notes are on the crystal's structure and ground state.", "The gap of an oxide of Zn, Cd, In or tetravalent Sn in r²SCAN is often half the real one."], "caution": "Some of these results are doubtful; see the notes after them.", "values": {"electron_mass_mₑ": 0.24, "electron_masses_by_direction_mₑ": {"at 4° from c": 0.26, "across that direction": 0.24}, "electron_density_of_states_mass_mₑ": 0.24, "effective_density_of_conduction_states_at_300_K_per_cm3": 2.9e+18, "conduction_bottom_at": "Γ", "distance_to_the_next_conduction_band_eV": 3.12, "hole_mass_mₑ": 4.7, "hole_masses_by_direction_mₑ": {"at 4° from a": 2.9, "at 4° from the normal to the ab plane": 4.3, "along b": 16}, "hole_density_of_states_mass_mₑ": 9.0, "effective_density_of_valence_states_at_300_K_per_cm3": 6.8e+20, "valence_top_at": "zone-boundary point k = (0.5, 0.5, 0)", "distance_to_the_next_valence_band_eV": 0.03}, "structure": {"cell": {"a": 6.891, "b": 9.118, "c": 7.487, "beta": 113.32}, "sites": [["Pb", "4a", 0, 0, 0], ["Cd", "4e", 0, 0.34, 0.25], ["Ge", "4e", 0, 0.6783, 0.25], ["O", "4e", 0, 0.1012, 0.25], ["O", "8f", 0.1282, 0.211, 0.6381], ["O", "8f", 0.166, 0.4466, 0.9229]], "relaxed_in": "r²SCAN", "starting_structure": "a calculated one from the Alexandria database"}, "ground_state": {"method": "r²SCAN", "program": "dft", "energy_above_hull_meV_per_atom": 27, "magnetic_order": "none"}, "notes_on_the_results": {"notes": ["The valence band comes within 0.02 eV of its top at Γ too.", "HSE06 puts a band edge in another valley, so the masses may differ from these.", "The gap of these bands, 1.32 eV, is well under HSE06's with spin–orbit coupling, 2.27, so a light band's mass is probably too light."], "on_the_method": {"known_error": "We have no test on bands as narrow as its holes', whose masses depend strongly on the functional, and whose real carriers often hop as small polarons."}}, "run_times": {"this_property": ["r²SCAN single point with band energies, 5 runs (16 atoms, 45 k-points): from 11 s (bands at 88 k-points) to 30 s (bands at 320 k-points) on 16 vCPUs (Intel Xeon), summing to 95 s.", "BoltzTraP2, band interpolation and Boltzmann transport (16 atoms, 7 bands, 456 irreducible k-points): 8 s on 4 vCPUs (Intel Xeon).", "Together these used 26 vCPU-minutes."]}}